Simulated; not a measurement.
{"formula": "EuFe2P2", "space_group": "I4/mmm", "property": "altermagnetism and spin splitting", "method": {"name": "r²SCAN", "program": "dft", "known_error": "Its classing of a given order agreed with a second analysis for all 137 antiferromagnets in our tests, so it is as sure as the calculated order and structure."}, "notes": ["The remaining notes are on the crystal's structure and ground state.", "r²SCAN can make the volume of a compound of divalent Eu 5% too small.", "r²SCAN puts europium's filled 4f states too high, which often closes a gap.", "In square sheets of Fe in tetrahedra, r²SCAN gives moments that are too large, and often a gap. Real crystals with such sheets are mostly metals, with smaller moments or, as in FeSe and LiFeAs, no magnetic order.", "r²SCAN can give a metal moments that are too large, or that the real one lacks, and can choose the wrong order."], "caution": "The crystal's structure or ground state is in some doubt; see the notes after the results.", "structure": {"cell": {"a": 3.811, "c": 11.41}, "sites": [["Eu", "2a", 0, 0, 0], ["Fe", "4d", 0, 0.5, 0.25], ["P", "4e", 0, 0, 0.3576]], "relaxed_in": "r²SCAN", "starting_structure": "a calculated one from the Materials Project"}, "values": {"is_altermagnet": false, "largest_spin_moment_within_a_sphere_μB": 6.75}, "ground_state": {"method": "r²SCAN", "program": "dft", "energy_above_hull_meV_per_atom": 0, "magnetic_order": "antiferromagnetic"}, "notes_on_the_results": {"notes": ["In the calculated order, Fe spins are opposed in half of the Fe–Fe pairs at 2.69 Å and in all at 3.81 Å. In the calculated order, Eu spins are opposed in all of the Eu–Eu pairs at 3.81 Å and in none at 5.39 Å. The real crystal's pattern can be another.", "It isn't an altermagnet, since a translation takes one spin's atoms to the other's, which makes the two spins' bands the same at every k-point. None of the orders that were searched is one.", "The remaining notes are on the crystal's structure and ground state.", "In its magnetic order, a distortion strains the crystal by up to 1.2%, which is averaged out in the structure that is given."]}}